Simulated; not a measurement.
{"formula": "Co2PdPt3", "space_group": "P4/mmm", "property": "band gap", "method": {"name": "HSE06, without phonons or spin–orbit coupling", "program": "dft", "known_error": "In our tests HSE06 closed several narrow gaps, of up to 0.3 eV, and an optical one of 0.75 eV. A zero can also be false where the real crystal has a lower symmetry."}, "notes": ["The remaining notes are on the crystal's structure and ground state.", "r²SCAN puts the magnetic metals Cr, Fe and Co too low in energy beside many of their compounds, so one that has been made can seem unstable, most of all where that element is among its competing phases.", "r²SCAN can give a metal moments that are too large, or that the real one lacks, and can choose the wrong order."], "structure": {"cell": {"a": 2.705, "c": 11.412}, "sites": [["Co", "2g", 0, 0, 0.3378], ["Pd", "1a", 0, 0, 0], ["Pt", "1d", 0.5, 0.5, 0.5], ["Pt", "2h", 0.5, 0.5, 0.1821]], "relaxed_in": "r²SCAN", "starting_structure": "a calculated one from the Alexandria database"}, "values": {"band_gap_eV": 0.0}, "ground_state": {"method": "r²SCAN", "program": "dft", "energy_above_hull_meV_per_atom": 1, "band_gap_eV": 0.0, "band_gap_with_spin_orbit_eV": 0.0, "magnetic_order": "ferromagnetic"}, "notes_on_the_results": {"notes": ["Neither spin has a gap at the Fermi level in HSE06."]}, "run_times": {"this_property": ["HSE06 single point with band energies (6 atoms, 200 k-points, bands at 11 k-points, spin-polarised): 5.6 min on 16 vCPUs (AMD EPYC).", "HSE06 single point (6 atoms, 200 k-points, spin-polarised): 79 s on 16 vCPUs (AMD EPYC).", "Together these used 1.8 vCPU-hours."]}}